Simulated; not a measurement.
{"formula": "Sc4MnGa3", "space_group": "R-3m", "property": "relaxed structure and formation energy", "method": {"name": "r²SCAN", "program": "dft", "known_error": "On magnetic metals in our tests, it missed measured formation enthalpies by 0.08 eV per atom and volumes by 2% on average. Its competing phases and elements may have used any of our builds. Put on one zero, their energies agreed within 0.13 meV per atom in nine of ten, but about one magnetic run in fifty ended in another state."}, "notes": ["A learned potential took the relaxation's first steps, and DFT finished it. No distortion of lower symmetry was looked for, except any that an order of spins or orbitals brings, so the crystal may be unstable against one.", "The hull is built from a list of measured and predicted phases of these elements, in the same method. Most of those were relaxed by a learned potential and then loosely by DFT, which in a few left the potential's cell as it was.", "In our tests the cohesive energies of 22 transition metals missed by 0.4 eV per atom on average, and a compound carries its elements' errors in proportion.", "The states at the Fermi level are averaged over about 0.1 eV.", "A label such as Sc1 counts that element's sites, in the structure's order.", "The formation energy is relative to hcp Sc (ferromagnetic in r²SCAN, unlike the real metal; the moments lower that metal by about 40 meV per Sc atom), antiferromagnetic δ-Mn (lower in r²SCAN than its usual form) and α-Ga.", "Our list of phases has no other structure of this formula, so none was compared.", "r²SCAN can give a metal moments that are too large, or that the real one lacks, and can choose the wrong order."], "values": {"formation_energy_eV_per_atom": -0.509, "energy_above_hull_meV_per_atom": 78, "cohesive_energy_eV_per_atom": 3.99, "band_gap_eV": 0.0, "states_at_fermi_level_per_eV_per_atom": 0.7, "unenhanced_sommerfeld_coefficient_mJ_per_K2_per_mol_of_atoms": 1.64, "density_g_per_cm3": 4.88, "volume_Å3_per_atom": 18.88, "magnetic_order": "ferromagnetic", "kind_of_order_is_decided_in_this_method": true, "net_moment_μB_per_formula_unit": 2.85, "dimensions_of_bonding": 3, "is_polar": false, "nearest_neighbours_Å": {"Sc–Ga": 2.83, "Sc–Mn": 2.92}, "neighbours": {"Sc1": "7 Ga (3 at 2.88, 3 at 2.97 and 1 at 3.03 Å), 1 Mn at 2.98 Å and 6 Sc (3 at 3.29 and 3 at 3.35 Å)", "Sc2": "5 Ga (4 at 2.83 and 1 at 2.87 Å), 3 Mn at 2.92 Å and 6 Sc (3 at 3.35 and 3 at 3.42 Å)", "Mn": "8 Sc (6 at 2.92 and 2 at 2.98 Å) and 6 Ga at 3.27 Å", "Ga1": "8 Sc (2 at 2.87 and 6 at 2.88 Å) [cube]", "Ga2": "8 Sc (4 at 2.83, 3 at 2.97 and 1 at 3.03 Å) and 3 Mn at 3.27 Å"}, "shortest_distances_of_other_pairs_Å": {"Ga–Ga": 3.45}, "lowest_mixture_of_other_formulas": [{"formula": "Sc3Ga2", "space_group": "I4/mcm", "share_of_atoms": 0.625, "formation_energy_eV_per_atom": -0.643, "structure_is_from": "the Materials Project"}, {"formula": "ScMnGa", "space_group": "P-62m", "share_of_atoms": 0.375, "formation_energy_eV_per_atom": -0.494, "structure_is_from": "our own calculations"}], "energy_above_that_mixture_meV_per_atom": 78}, "structure": {"cell": {"a": 4.728, "c": 23.409}, "sites": [["Sc", "6c", 0, 0, 0.1273], ["Sc", "6c", 0, 0, 0.3775], ["Mn", "3a", 0, 0, 0], ["Ga", "3b", 0, 0, 0.5], ["Ga", "6c", 0, 0, 0.2565]], "relaxed_in": "r²SCAN", "before_relaxation": {"source": "a calculated one from the Alexandria database", "space_group": "R-3m", "cell": {"a": 4.665, "c": 22.908}, "sites": [["Sc", "6c", 0, 0, 0.1211], ["Sc", "6c", 0, 0, 0.3727], ["Mn", "3a", 0, 0, 0], ["Ga", "3b", 0, 0, 0.5], ["Ga", "6c", 0, 0, 0.2539]]}}, "run_times": {"relaxation_and_ground_state": ["The learned potential PET-OMat, first guess at the structure, which DFT may not use (8 atoms): 8 s on 4 vCPUs (AMD EPYC).", "r²SCAN single point, 4 runs (8 atoms, spin-polarised): from 8 s (64 k-points) to 17 s (400 k-points, light settings) on 4 vCPUs (AMD EPYC), summing to 56 s.", "r²SCAN single point, 7 runs (spin-polarised): from 8 s (16 atoms, 169 k-points, light settings) to 39 s (32 atoms, 196 k-points) on 16 vCPUs (AMD EPYC), summing to 2.3 min.", "r²SCAN relaxation, 2 runs (spin-polarised): 14 s (8 atoms, 256 k-points, 6 steps) and 18 s (16 atoms, 392 k-points, 4 steps) on 16 vCPUs (AMD EPYC).", "r²SCAN single point with band energies (8 atoms, 784 k-points, bands at 154 k-points, spin-polarised): 36 s on 16 vCPUs (AMD EPYC).", "Together these used 59 vCPU-minutes."]}}